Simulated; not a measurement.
{"formula": "Sr8Al7", "space_group": "P2_13", "property": "Bader charges", "method": {"name": "r²SCAN, with Bader's analysis of an all-electron density by linearised augmented plane waves (LAPW), on the structure that was relaxed by PAW", "program": "The DFT code, after a first analysis in the DFT code", "known_error": "LAPW is used since a first analysis by PAW showed a very flat density between the atoms. There a small change of the density can create, remove or multiply the electrons outside the atoms, and the DFT code warns that even a small error or strain can change an atom's charge by over 1 e. We give no figure for LAPW's own error, and these values are for one functional, one volume and one k-mesh, and for its default basis. A larger basis can still change or remove a faint maximum."}, "notes": ["Sites are numbered by element in the order of the structure's list, and are given only where an element's atoms differ by 0.05 e or more.", "A Bader charge is not an oxidation state: in a salt it's usually smaller, and in an alloy it also counts how the atoms share the space.", "Our own script averages the atoms' charges, and gives any maximum of the density on a bond between two like atoms of a non-metal or metalloid to those atoms.", "Electrons between the atoms, as in an electride, count as an atom's unless the density has a maximum there."], "caution": "The crystal's structure or ground state is in some doubt; see the notes after the results.", "structure": {"cell": {"a": 12.759}, "sites": [["Sr", "4a", 0.065, 0.065, 0.065], ["Sr", "4a", 0.4366, 0.4366, 0.4366], ["Sr", "12b", 0.0467, 0.7719, 0.6877], ["Sr", "12b", 0.051, 0.7554, 0.1919], ["Al", "4a", 0.8193, 0.8193, 0.8193], ["Al", "12b", 0.0004, 0.3314, 0.0629], ["Al", "12b", 0.0052, 0.3263, 0.5583]], "relaxed_in": "r²SCAN", "starting_structure": "a calculated one from the Materials Project"}, "values": {"mean_charges_e": {"Sr": 1.23, "Al": -1.4}, "charges_of_unlike_sites_e": {"Sr1": 1.29, "Sr2": 1.27, "Sr3": 1.2, "Sr4": 1.24, "Al1": -1.34, "Al2": -1.52, "Al3": -1.31}, "mean_basin_volumes_Å3": {"Sr": 25.6, "Al": 44.6}, "electrons_outside_the_atoms_per_formula_unit": 0.06}, "ground_state": {"method": "r²SCAN", "program": "dft", "energy_above_hull_meV_per_atom": 0, "magnetic_order": "ferromagnetic", "kind_of_order_is_decided_in_this_method": false}, "notes_on_the_results": {"notes": ["The density has maxima away from the nuclei, whose 0.06 electrons per formula unit belong to no atom.", "Those maxima are faint: on the way to a nearby nucleus the density falls by at most 0.069%. The charges of a formula unit's atoms add up to the electrons outside the atoms, and so depend on them too.", "No other run in this record confirms LAPW's figures.", "The LAPW run was spin-polarised, and its cell of 60 atoms ended with an absolute magnetisation of 12.45 μB, for the first analysis's 12.44. Its warning lost_moment compares with the moments that it began with.", "The remaining notes are on the crystal's structure and ground state.", "The magnetic order is undecided, since a rougher run with opposed spins, which are slight within the atomic spheres, ended near or below parallel spins and wasn't followed up. DFT often gives a metal weak moments that the real one lacks, so this one's may not be real."]}, "run_times": {"this_property": ["r²SCAN single point with Bader charges (60 atoms, 54 k-points, spin-polarised): 6.1 min on 16 vCPUs (AMD EPYC).", "r²SCAN all-electron LAPW single point with Bader charges (60 atoms, 54 k-points, spin-polarised): 25 min on 16 vCPUs (Intel Xeon).", "Together these used 8.4 vCPU-hours."]}}